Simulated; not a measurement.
{"material": "amorphous Sb₄₀Ge₂₄Se₃₆", "nominal_atomic_percent": {"Ge": 24.0, "Sb": 40.0, "Se": 36.0}, "how_its_cells_were_made": "A learned potential (a NEP) cooled 6 melts of about 100 atoms (starting temperature 1200 K) at 0.7 K/ps, under 0.3 GPa, and another, PET-MAD, annealed them. VASP, in r²SCAN+rVV10 without spin, then relaxed each glass's atoms and volume at 0 K. The melts were cooled under a load, which was chosen to bring six trial glasses near their measured densities. So fast a quench leaves more disorder than a real glass has, and the composition may really crystallise or unmix.", "cell": "Number 6 of 6. One cell's values scatter about the glass's.", "atoms_in_the_cell": {"Ge": 24, "Sb": 40, "Se": 36}, "structure": {"method": "A learned potential's quench, last relaxed in r²SCAN+rVV10 by our DFT code.", "cubic_cell_side_angstrom": 14.327, "positions_angstrom": {"Ge": [[12.26, 4.82, 11.25], [4.38, 11.69, 1.44], [5.41, 2.94, 7.7], [12.67, 5.24, 3.52], [4.74, 12.57, 10.52], [3.96, 0.98, 7.29], [8.94, 10.58, 6.59], [12.97, 10.27, 13.26], [1.7, 6.66, 14.3], [13.89, 2.77, 9.14], [9.84, 7.14, 8.0], [13.53, 1.33, 12.36], [0.3, 3.59, 12.48], [13.24, 11.25, 1.27], [8.09, 6.62, 11.62], [3.26, 14.08, 4.0], [12.03, 12.71, 6.94], [9.66, 13.63, 5.1], [9.85, 12.37, 14.2], [8.67, 2.88, 5.97], [2.11, 2.35, 6.16], [10.01, 1.63, 13.14], [6.27, 9.29, 1.92], [11.64, 5.58, 7.14]], "Sb": [[9.18, 9.66, 13.93], [7.82, 9.89, 9.46], [12.28, 2.63, 3.86], [3.63, 5.85, 9.4], [5.77, 7.15, 7.91], [13.92, 9.57, 9.32], [2.44, 8.95, 1.22], [13.6, 12.44, 9.29], [2.77, 0.19, 10.17], [5.18, 11.17, 5.49], [13.18, 6.97, 5.47], [2.86, 4.99, 3.55], [9.84, 3.03, 2.24], [5.36, 5.03, 5.95], [1.37, 8.91, 7.06], [7.86, 5.57, 9.11], [0.94, 9.7, 11.91], [13.03, 1.08, 0.73], [5.5, 5.38, 0.91], [8.19, 12.66, 10.19], [3.3, 10.88, 7.72], [11.08, 8.47, 4.15], [11.24, 2.98, 6.53], [2.54, 14.21, 14.02], [8.04, 5.12, 13.87], [10.67, 9.25, 9.5], [10.73, 7.1, 11.43], [5.52, 8.46, 4.38], [0.2, 11.03, 5.38], [6.37, 1.24, 14.24], [1.2, 2.6, 0.66], [2.76, 7.89, 3.89], [7.07, 9.02, 12.08], [2.72, 11.44, 4.0], [3.47, 4.93, 13.2], [0.48, 5.12, 1.82], [1.59, 13.31, 7.75], [11.89, 1.3, 10.22], [0.68, 13.46, 11.84], [11.57, 8.07, 13.95]], "Se": [[13.37, 5.22, 8.89], [4.3, 6.89, 11.68], [6.18, 13.26, 8.65], [12.0, 13.65, 4.67], [3.53, 11.89, 13.46], [4.23, 1.49, 12.69], [5.14, 0.48, 5.23], [11.45, 10.35, 6.59], [8.41, 1.18, 4.25], [0.28, 13.18, 1.55], [7.63, 2.07, 7.91], [9.82, 13.67, 7.49], [14.28, 1.63, 7.09], [9.41, 0.72, 1.09], [7.74, 4.82, 4.98], [4.18, 10.18, 10.02], [13.9, 9.64, 3.03], [10.42, 3.44, 10.38], [1.58, 1.41, 4.0], [8.58, 11.68, 4.36], [1.61, 3.03, 10.3], [6.48, 12.53, 12.18], [5.92, 2.97, 1.8], [4.79, 8.55, 0.15], [1.71, 4.74, 5.91], [11.28, 3.49, 14.27], [10.75, 6.27, 2.62], [6.82, 11.53, 1.42], [0.38, 7.1, 12.33], [8.29, 8.1, 1.49], [4.43, 14.12, 1.89], [11.0, 11.65, 1.91], [5.13, 3.79, 9.93], [8.94, 8.05, 5.88], [11.52, 11.96, 12.39], [7.68, 2.85, 12.57]]}}, "density": {"method": "The volume that VASP's r²SCAN+rVV10 gave after the learned potential's quench.", "known_error": "It was about 4% under the measured density in 32 chalcogenide glasses and films.", "g_per_cm3": 5.34}, "thermal_conductivity": {"method": "Calculated by the harmonic theory of Allen and Feldman, in r²SCAN+rVV10 without spin, by our plane-wave PAW DFT code. That relaxed the cell's atoms again at its volume, to 0.003 eV/Å, and found its force constants by perturbation theory, at 300 eV and Γ. They were interpolated to 4×4×4 wavevectors, with the long-ranged forces of the Born charges. A mode's diffusivity sums its couplings to the others by the heat flux, and we gave that sum's delta function a Gaussian's standard deviation of 0.38 meV, which is four spacings of the lower half of the modes. The modes have Bose–Einstein statistics, and the structure is frozen at every temperature. Anharmonicity, the long free paths of sound waves, any electrons' heat and a film's interfaces are left out.", "known_error": "It usually reads low, and it failed its check on changes. For about 35 chalcogenide glasses and films at room temperature, it gave a median of about 0.75 of the measured value, and 0.6 to 1.15 for eight in ten. Most bulk selenides read about 0.7, as did Ge₂Sb₂Te₅, the best-measured film, while one laboratory's films and two Te-rich glasses mostly read high. It followed the changes among bulk Ge–Ga–Se glasses, but among like tellurides it did worse than assuming none. Other temperatures are unchecked, and many such glasses soften or crystallise below 600 K.", "at_300_k_w_per_m_k": 0.161, "along_x_y_and_z_at_300_k_w_per_m_k": [0.16, 0.154, 0.17], "by_temperature_w_per_m_k": {"100 K": 0.149, "150 K": 0.156, "200 K": 0.159, "250 K": 0.161, "300 K": 0.161, "400 K": 0.162, "500 K": 0.162, "600 K": 0.163}}, "dielectric_response": {"method": "Perturbation theory in r²SCAN+rVV10 by our DFT code, on one shifted k-point, with the ions' part from the harmonic modes at Γ. One soft mode can dominate that part in a cell.", "known_error": "These weren't checked against measurements, and defect levels in a quenched cell's gap can inflate them. In 99 chalcogenide cells the electronic constant was a median 6% above that of a method in VASP, and the static one 9%. In this cell, the program warned that the k-points may be too few for this response.", "electronic_dielectric_constant": 16.8, "static_dielectric_constant": 41.6, "mean_born_charges_e": {"Ge": 1.75, "Sb": 1.01, "Se": -2.28}}, "run_times": ["r²SCAN+rVV10 relaxation, perturbation theory with a field and Allen–Feldman sums in our DFT code (100 atoms): 1,059 s on 16 vCPUs (AMD EPYC)."]}